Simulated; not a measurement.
{"formula": "InTi4Te8", "space_group": "R3m", "property": "effective masses", "method": {"name": "r²SCAN+rVV10 without spin–orbit coupling or phonons, as the bare bands' conductivity masses, averaged over each edge's carriers at 300 K", "program": "The DFT code and BoltzTraP2 26.3.1", "known_error": "We have no test on magnets or on bands as narrow as its holes', whose masses depend strongly on the functional, and whose real carriers often hop as small polarons."}, "notes": ["A carrier's mass is the harmonic mean over directions.", "The distance to the next band is the least at one k-point, among the states within 0.1 eV of the edge.", "The moments are held in their order, which a real crystal may have lost at 300 K. Another order, even of nearly the same energy, can halve or double a heavy mass.", "The remaining notes are on the crystal's structure and ground state.", "r²SCAN+rVV10 can choose the wrong magnetic order, or give one to a crystal that really has none."], "caution": "Some of these results are doubtful; see the notes after them.", "values": {"electron_mass_mₑ": 1.0, "electron_masses_by_direction_mₑ": {"in the ab plane": 0.88, "along c": 1.5}, "electron_density_of_states_mass_mₑ": 0.81, "effective_density_of_conduction_states_at_300_K_per_cm3": 1.8e+19, "distance_to_the_next_conduction_band_of_its_spin_eV": 0.13, "hole_mass_mₑ": 18, "hole_masses_by_direction_mₑ": {"in the ab plane": 17, "along c": 24}, "hole_density_of_states_mass_mₑ": 17, "effective_density_of_valence_states_at_300_K_per_cm3": 1.7e+21, "distance_to_the_next_valence_band_of_its_spin_eV": 0.0}, "structure": {"cell": {"a": 8.047, "c": 19.854}, "sites": [["In", "3a", 0, 0, 0], ["Ti", "3a", 0, 0, 0.3818], ["Ti", "9b", 0.1924, 0.8076, 0.1988], ["Te", "3a", 0, 0, 0.1379], ["Te", "3a", 0, 0, 0.6261], ["Te", "9b", 0.1695, 0.8305, 0.4489], ["Te", "9b", 0.1833, 0.8167, 0.9463]], "relaxed_in": "r²SCAN+rVV10", "starting_structure": "a calculated one from the Alexandria database"}, "ground_state": {"method": "r²SCAN+rVV10", "program": "dft", "energy_above_hull_meV_per_atom": 19, "magnetic_order": "antiferromagnetic"}, "notes_on_the_results": {"notes": ["Spin–orbit coupling, which is left out, takes much of r²SCAN+rVV10's gap, so the real masses may be far from these, and even several times lighter.", "The gap of these bands, 0.14 eV, is well under HSE06's, 0.66, but HSE06 can overstate the gaps of such compounds, so either may be the nearer.", "The real crystal may be a metal, without these band edges.", "The magnetic cell is twice as large as the crystal's primitive cell. That folds the bands, so the next band can be the same one, brought from another wavevector.", "The remaining notes are on the crystal's structure and ground state.", "The crystal's relaxation began in space group F-43m with 13 atoms in the primitive cell, and didn't keep that symmetry.", "Against the structure on which the magnetic orders were first compared, the lowest one's relaxation shifts atoms by up to 0.11 Å.", "Calculated moments can open a gap as narrow as this crystal's in one that is really a metal, as r²SCAN's do in TaSe₂, though a real gap may also be wider."]}, "run_times": {"this_property": ["r²SCAN+rVV10 single point with band energies, 6 runs (26 atoms, 108 k-points, spin-polarised): from 42 s (bands at 16 k-points) to 17 min (bands at 320 k-points) on 16 vCPUs, summing to 36 min.", "BoltzTraP2, band interpolation and Boltzmann transport (26 atoms, 22 bands, 203 irreducible k-points): 17 s on 4 vCPUs (Intel Xeon).", "Together these used 9.6 vCPU-hours."]}}